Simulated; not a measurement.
{"formula": "ZrAs2O7", "space_group": "P2_1/c", "property": "relaxed structure and formation energy", "method": {"name": "r²SCAN", "program": "dft", "known_error": "On oxides and halides in our tests, it missed measured formation enthalpies by 0.07 eV per atom and volumes by 1% on average. Its competing phases and elements may have used any of our builds. Put on one zero, their energies agreed within 0.13 meV per atom in nine of ten, but about one magnetic run in fifty ended in another state."}, "notes": ["A learned potential took the relaxation's first steps, and DFT finished it. No distortion of lower symmetry was looked for, except any that an order of spins or orbitals brings, so the crystal may be unstable against one.", "The hull is built from a list of measured and predicted phases of these elements, in the same method. Most of those were relaxed by a learned potential and then loosely by DFT, which in a few left the potential's cell as it was.", "In our tests the cohesive energies of 22 transition metals missed by 0.4 eV per atom on average, and a compound carries its elements' errors in proportion.", "A label such as As1 counts that element's sites, in the structure's order.", "The formation energy is relative to ω-Zr (lower in r²SCAN than its usual form), black As (not its usual form) and O₂ molecules.", "The gap in r²SCAN is typically 20 to 30% too narrow, by our tests."], "structure": {"cell": {"a": 5.478, "b": 13.306, "c": 10.293, "beta": 121.62}, "sites": [["Zr", "4e", 0.1288, 0.1532, 0.3447], ["As", "4e", 0.2869, 0.6857, 0.5661], ["As", "4e", 0.393, 0.021, 0.6892], ["O", "4e", 0.0309, 0.6757, 0.3838], ["O", "4e", 0.1398, 0.5275, 0.2132], ["O", "4e", 0.1806, 0.7462, 0.163], ["O", "4e", 0.2767, 0.1206, 0.5742], ["O", "4e", 0.3316, 0.562, 0.632], ["O", "4e", 0.4, 0.2226, 0.9071], ["O", "4e", 0.4559, 0.0657, 0.3624]], "relaxed_in": "r²SCAN", "before_relaxation": {"source": "a guess, made by putting other elements into another crystal's structure, and relaxing or resizing it with learned potentials", "space_group": "P2_1/c", "cell": {"a": 5.454, "b": 13.547, "c": 10.199, "beta": 121.25}, "sites": [["Zr", "4e", 0.1281, 0.1514, 0.3412], ["As", "4e", 0.2849, 0.6889, 0.5689], ["As", "4e", 0.3902, 0.0217, 0.6904], ["O", "4e", 0.0229, 0.6776, 0.3869], ["O", "4e", 0.1494, 0.5296, 0.2229], ["O", "4e", 0.1812, 0.7455, 0.1696], ["O", "4e", 0.258, 0.1168, 0.5697], ["O", "4e", 0.336, 0.5667, 0.6331], ["O", "4e", 0.4069, 0.2286, 0.9089], ["O", "4e", 0.4513, 0.0623, 0.3599]]}}, "values": {"formation_energy_eV_per_atom": -2.053, "energy_above_hull_meV_per_atom": 0, "cohesive_energy_eV_per_atom": 5.18, "band_gap_eV": 4.84, "gap_is_direct": false, "least_direct_gap_eV": 4.88, "density_g_per_cm3": 3.67, "volume_Å3_per_atom": 15.97, "magnetic_order": "none", "dimensions_of_bonding": 3, "is_polar": false, "nearest_neighbours_Å": {"As–O": 1.66, "Zr–O": 2.06}, "neighbours": {"Zr": "6 O at 2.06 to 2.10 Å [ZrO₆ octahedron]", "As1 and As2": "4 O at 1.66 to 1.75 Å [AsO₄ tetrahedron, angles 103 to 113°]", "O1, O2, O3, O4, O6 and O7": "1 As at 1.66 to 1.67 Å and 1 Zr at 2.06 to 2.10 Å (As–O–Zr 138 to 157°)", "O5": "2 As at 1.75 Å (125° apart)"}, "lowest_mixture_of_other_formulas": [{"formula": "Zr2O(AsO4)2", "space_group": "C2/m", "share_of_atoms": 0.65, "formation_energy_eV_per_atom": -2.461, "structure_is_by_analogy": true}, {"formula": "As2O5", "space_group": "P2_12_12_1", "share_of_atoms": 0.35, "formation_energy_eV_per_atom": -1.209, "structure_is_from": "the Materials Project"}], "energy_above_that_mixture_meV_per_atom": -30}, "notes_on_the_results": {"notes": ["Through its 6 O, Zr shares corners with 6 As. Through its 4 O, each As shares corners with 3 Zr and 1 As (As–O–As 125°).", "Another structure of this formula, one built by analogy with a form of TiAs₂O₇, in space group C2/c, lies 5 meV per atom above the crystal, which counts as a tie, and its volume is about 10% smaller.", "The relaxed crystal is itself among the listed phases, one built by analogy with a form of TiAs₂O₇.", "No moments survive from a start with parallel spins.", "The band gap is indirect, from Γ to a point near k = (0.5, 0, −0.42). The least direct gap lies at a point near k = (0.49, 0, −0.52). Here k is in the reciprocal axes of the conventional cell."]}, "run_times": {"relaxation_and_ground_state": ["The learned potential PET-MAD, first guess at the structure, which DFT may not use (40 atoms): 20 s on 4 vCPUs (AMD EPYC).", "r²SCAN single point, 2 runs (40 atoms): 17 s (16 k-points, spin-polarised) and 20 s (60 k-points) on 16 vCPUs (AMD EPYC).", "r²SCAN relaxation (40 atoms, 16 k-points, 6 steps): 25 s on 16 vCPUs (AMD EPYC).", "r²SCAN single point with band energies, 3 runs (40 atoms, 16 k-points): from 14 s (bands at 10 k-points) to 29 s (bands at 57 k-points) on 16 vCPUs (AMD EPYC), summing to 59 s.", "Together these used 34 vCPU-minutes."]}}